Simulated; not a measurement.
{"formula": "Zr5GeSb3", "space_group": "P6_3/mcm", "property": "Bader charges", "method": {"name": "r²SCAN, with Bader's analysis of the density", "program": "our DFT code", "known_error": "In our tests on over 100 crystals, our DFT code's and VASP's mean charges of an element differed by 0.01 e in the median, and by about 0.3 e at most, in perchlorates, where our DFT code's match a calculation with all the electrons."}, "notes": ["Sites are numbered by element in the order of the structure's list, and are given only where an element's atoms differ by 0.05 e or more.", "A Bader charge is not an oxidation state: in a salt it's usually smaller, and in an alloy it also counts how the atoms share the space.", "Our own script averages the atoms' charges, and gives any maximum of the density on a bond between two like atoms of a non-metal or metalloid to those atoms.", "Electrons between the atoms, as in an electride, count as an atom's unless the density has a maximum there.", "The values leave out spin–orbit coupling."], "structure": {"cell": {"a": 8.666, "c": 5.867}, "sites": [["Zr", "4d", "1/3", "2/3", 0], ["Zr", "6g", 0.2643, 0, 0.25], ["Ge", "2b", 0, 0, 0], ["Sb", "6g", 0.6057, 0, 0.25]], "relaxed_in": "r²SCAN", "starting_structure": "a calculated one from the Materials Project"}, "values": {"mean_charges_e": {"Zr": 1.19, "Ge": -1.33, "Sb": -1.54}, "charges_of_unlike_sites_e": {"Zr1": 1.01, "Zr2": 1.32}, "mean_basin_volumes_Å3": {"Zr": 16.2, "Ge": 21.6, "Sb": 29.4}}, "ground_state": {"method": "r²SCAN", "program": "our DFT code", "energy_above_hull_meV_per_atom": 0, "magnetic_order": "none"}, "run_times": {"this_property": ["Our DFT code, r²SCAN single point with Bader charges (18 atoms, 324 k-points): 15 s on 16 vCPUs (AMD EPYC)."]}}